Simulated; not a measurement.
{"step": "Al(CH3CH(CH2)CH3)3Cl* → Al(CH3CH(CH2)CH3)2Cl* + CH3CH(CH2)CH3*", "abbreviations": {"CH3CH(CH2)CH3": "isobutyl, C4H9"}, "face": "γ-TiAl(110)", "about": "Part of a network of reactions for the thermal atomic layer deposition of TiAl on itself. The slab was cut from the crystal at rev-vdW-DF2's lattice (a = 2.808, c = 4.064 Å), and is 8.4 Å thick, with its lowest 57% of atoms held and Al outermost. Its indices are those of the usual four-atom cell, whose a is √2 times that one. In rev-vdW-DF2 it had the lowest surface energy, by only 1 to 3%, of 8 endings of 5 low-index faces that aren't polar, each in its smallest cell, at chemical potentials midway between those of the film's equilibria with its two neighbouring solids. In rev-vdW-DF2's tests of this slab with Cl, CO and an adatom, a finer k-mesh than the energies' moved an energy of adsorption by up to 0.02 eV (1.3%), a wider cell (where the site was the same) by 0.02 eV (1.4%), and more held layers by 0.09 eV (6.0%), where the percentages are of those energies' mean size. The film is taken to be this form of the crystal, though it may grow in another, or be amorphous. The clean slab has no moment in rev-vdW-DF2, but r²SCAN+rVV10 has a magnetic state that is 5 meV an atom lower, which isn't used.", "method": "Plane-wave PAW DFT in our DFT code. rev-vdW-DF2 made the structures and vibrations, from starts that learned potentials proposed, and r²SCAN+rVV10, optB88-vdW and RPBE are single points on those structures. optB88-vdW is close kin to rev-vdW-DF2, so their agreement shows little, and RPBE has no dispersion, so it binds large fragments too weakly. A star marks what is adsorbed. Each fragment is alone in its cell on a clean face, where a film that grows is crowded and rough. Energies are electronic, with no zero-point energy unless they say so. The slab is Al64Ti48, with its lowest 64 atoms held, in a cell of 1.83 nm² by 30 Å, with a dipole correction. Its k-mesh is 2×2 shifted for structures and 2×2 shifted for energies, which are extrapolated from a Gaussian smearing of 0.2 eV. Each energy had a search for lower electronic states. rev-vdW-DF2's also tested for a magnet, and the other methods have spin only where it found one. Wavenumbers are with the slab held still, so by the reduced mass the stretch of a bond to one of its atoms is too low, by up to about half where that atom is much the lighter. Reactants and products are each at their lowest found, and apart, from runs that aren't among those timed here. Atoms count as bonded within 1.22 times the sum of their covalent radii plus 0.1 Å, and hollows of different stacking aren't told apart.", "search": "The learned potential PET-MAD began 18 scans and 40 guesses with the bonds half made, and refined the lowest, which it also tried at 24 other places. Another learned potential climbed from 32 copies of the lowest tops. DFT tried 4 of the lowest paths, and a lower one may exist. Moves between sites and conformers are taken to be faster than the step. One calculator jumped between all these structures, which is the likely cause of any warning on its trajectory's energy.", "known_errors": ["Against 15 barriers of small molecules on Ru, Rh, Ir and NiAl, derived from measurements (three are those of functionals that match molecular beams, one of them RPBE), the mean absolute error was 0.41 eV (46% of the mean size) in rev-vdW-DF2, 0.50 (55%) in r²SCAN+rVV10, 0.35 (39%) in optB88-vdW and 0.16 (18%) in RPBE. On average rev-vdW-DF2 put the 7 from the gas 0.56 eV (77%) too low, the 5 splittings on the surface 0.29 eV (31%) too low and the 3 recombinations 0.28 eV (22%) too high. In rev-vdW-DF2, 29 differences between them of over 0.2 eV (0.87 on average) were 58% off, and 86% had the right sign. So rev-vdW-DF2 missed our pass mark (0.2 eV and 25%, with differences under 50% off and 85% right in sign). RPBE met it. Trends between faces are barely tested. No measured case had a halogen, a precursor or a large ligand, or was on Mo or a silicide.", "In all 26 whole reactions that were checked against tabulated enthalpies (of metal halides, carbonyls and RuO₄), all four methods put the way from the gaseous precursor to the film too far uphill, by a mean 1.6 to 1.9 eV a molecule (47% to 57% of the mean size). Their spread doesn't show this error, and how it's shared among the steps is unknown.", "A random 162 steps were searched again on PET-MAD alone, about three times as hard and from another seed. In rev-vdW-DF2 its top was over 0.1 eV lower (about 14% of a typical barrier) in 24, and that much higher in 11. Only 10 of the lower ones were converged saddles that lead to the products, and those were at most 0.5 eV lower.", "As a test of the program alone, VASP made r²SCAN+rVV10 single points on the same structures for 1099 steps of smaller fragments without spin. Its barriers differed from our DFT code's by a mean 0.004 eV (0.6% of their mean size), and by at most 0.03."], "outcome": "On the lowest proposed path DFT couldn't converge this step's saddle, so the barrier is only an estimate, which may be too high or too low. The top is no stationary point: DFT relaxed it with its reacting coordinates held where PET-MAD's path was highest, and with springs on any other bond within the adsorbate that was about to part. ", "reaction_energy_eV": {"rev-vdW-DF2": -0.31, "r²SCAN+rVV10": -0.37, "optB88-vdW": -0.15, "RPBE": -0.28, "range": "0.22 eV, 79% of their mean size (0.22 eV without RPBE)", "signs": "agree"}, "in_rev-vdW-DF2": {"apart": {"Al(CH3CH(CH2)CH3)3Cl*": "Cl to 1 Al", "Al(CH3CH(CH2)CH3)2Cl*": "Al to 3 Al and 1 Ti; C to 1 Al; Cl to 1 Al", "CH3CH(CH2)CH3*": "C to 1 Al"}, "at_the_top": {"bonds_to_the_slab_Å": {"C15–Al(s)": [2.04], "Cl41–Al(s)": [2.78]}, "own_bonds_Å": {"Al1–C2": 1.97, "C2–C5": 1.55, "C5–C7": 1.53, "C5–C11": 1.53, "C15–C18": 1.53, "C18–C20": 1.53, "C18–C24": 1.53, "Al1–C28": 1.97, "C28–C31": 1.54, "C31–C33": 1.53, "C31–C37": 1.53, "Al1–Cl41": 2.21}, "bader_charge_e": -0.92, "bader_charges_e": {"Al1": 2.2, "C2": -0.7, "C5": 0.08, "C7": 0.02, "C11": 0.01, "C15": -0.64, "C18": 0.09, "C20": 0.02, "C24": 0.02, "C28": -0.7, "C31": 0.08, "C33": 0.01, "C37": 0.02, "Cl41": -0.86}, "work_function_eV": {"clean": 4.27, "with_it": 4.02}, "largest_move_of_a_slab_atom_Å": 0.33, "wavenumbers_cm-1": "11 28 36 43 47 52 56 60 72 74 75 90 96 112 118 124 129 156 195 199 225 235 241 243 249 272 297 338 352 362 370 379 385 392 419 432 516 604 616 640 652 661 791 808 811 891 896 897 935 936 936 937 937 941 959 996 999 1011 1053 1064 1112 1142 1143 1158 1163 1165 1177 1182 1186 1283 1299 1301 1306 1310 1311 1343 1345 1347 1359 1363 1364 1382 1385 1388 1424 1428 1430 1431 1434 1435 1439 1446 1446 1447 1452 1454 2814 2830 2835 2848 2886 2888 2904 2909 2915 2916 2918 2922 2922 2935 2937 2971 2972 2974 2975 2981 2982 2988 2990 2993 2996 3005 3014", "structure_Å": "Al1 0.00 0.00 3.86; C2 1.57 1.01 4.49; H3 1.32 1.42 5.49; H4 2.34 0.24 4.67; C5 2.15 2.14 3.61; H6 2.07 1.84 2.54; C7 3.63 2.37 3.91; H8 3.77 2.66 4.96; H9 4.05 3.18 3.28; H10 4.22 1.46 3.73; C11 1.36 3.44 3.78; H12 1.42 3.79 4.82; H13 1.77 4.24 3.13; H14 0.29 3.31 3.53; C15 2.28 -1.73 2.30; H16 1.21 -2.00 2.35; H17 2.36 -0.62 2.35; C18 3.05 -2.38 3.45; H19 2.62 -2.03 4.41; C20 4.52 -1.96 3.45; H21 5.03 -2.30 2.54; H22 4.63 -0.87 3.49; H23 5.06 -2.39 4.32; C24 2.91 -3.91 3.43; H25 1.85 -4.21 3.45; H26 3.41 -4.37 4.29; H27 3.36 -4.33 2.51; C28 -0.61 -1.76 4.47; H29 -1.06 -1.63 5.48; H30 0.31 -2.35 4.64; C31 -1.59 -2.58 3.59; H32 -1.29 -2.48 2.53; C33 -3.03 -2.06 3.73; H34 -3.11 -1.00 3.43; H35 -3.72 -2.64 3.09; H36 -3.37 -2.15 4.77; C37 -1.54 -4.07 3.94; H38 -1.82 -4.24 4.99; H39 -2.24 -4.65 3.31; H40 -0.53 -4.48 3.79; Cl41 -1.52 1.22 2.83; Al(s) 2.69 -2.08 0.33; Al(s) -1.87 1.23 0.07"}}, "notes": ["Whatever has over nine atoms other than H is in a wider cell than the rest. Each energy is taken against its own cell's clean slab."], "run_times": ["a search for a fragment's poses with the learned potential PET-MAD (153 atoms): 1,429 s on 16 vCPUs (AMD EPYC).", "a search for a step's saddles with the learned potential PET-MAD (153 atoms): 4,623 s on 16 vCPUs (Intel Xeon).", "rev-vdW-DF2 search for a saddle and its ends in our DFT code, with the learned potential PET-MAD choosing the steps, 2 runs (153 atoms): 376 to 10,820 s each on 16 vCPUs (Intel Xeon).", "rev-vdW-DF2 relaxation of a slab in our DFT code (112 atoms): 58 s on 16 vCPUs (AMD EPYC).", "rev-vdW-DF2 single point on a slab in our DFT code, with a search for lower electronic states, 3 runs (112 to 153 atoms): 33 to 1,998 s each on 16 vCPUs (AMD EPYC, Intel Xeon).", "r²SCAN+rVV10 single point on a slab in our DFT code, with a search for lower electronic states, 2 runs (112 to 153 atoms): 129 to 397 s each on 16 vCPUs (AMD EPYC, Intel Xeon).", "optB88-vdW single point on a slab in our DFT code, with a search for lower electronic states, 2 runs (112 to 153 atoms): 51 to 94 s each on 16 vCPUs (AMD EPYC, Intel Xeon).", "RPBE single point on a slab in our DFT code, with a search for lower electronic states, 2 runs (112 to 153 atoms): 49 to 94 s each on 16 vCPUs (AMD EPYC, Intel Xeon).", "searches for saddles and their ends with a learned potential, and not DFT (153 atoms): 19 s on one shared H100.", "rev-vdW-DF2 force constants of an adsorbate by finite differences in our DFT code, 7 runs (153 atoms): 1,082 to 5,106 s each on 16 vCPUs (AMD EPYC, Intel Xeon)."]}